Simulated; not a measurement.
{"formula": "CaSc3Pd4", "space_group": "R-3m", "property": "Bader charges", "method": {"name": "r²SCAN, with Bader's analysis of the density", "program": "our DFT code", "known_error": "In our tests on over 100 crystals, our DFT code's and VASP's mean charges of an element differed by 0.01 e in the median, and by about 0.3 e at most, in perchlorates, where our DFT code's match a calculation with all the electrons."}, "notes": ["Sites are numbered by element in the order of the structure's list, and are given only where an element's atoms differ by 0.05 e or more.", "A Bader charge is not an oxidation state: in a salt it's usually smaller, and in an alloy it also counts how the atoms share the space.", "Our own script averages the atoms' charges, and gives any maximum of the density on a bond between two like atoms of a non-metal or metalloid to those atoms.", "Electrons between the atoms, as in an electride, count as an atom's unless the density has a maximum there."], "structure": {"cell": {"a": 4.686, "c": 23.712}, "sites": [["Ca", "3a", 0, 0, 0], ["Sc", "3b", 0, 0, 0.5], ["Sc", "6c", 0, 0, 0.2477], ["Pd", "6c", 0, 0, 0.1305], ["Pd", "6c", 0, 0, 0.3858]], "relaxed_in": "r²SCAN", "starting_structure": "a calculated one from the Alexandria database"}, "values": {"mean_charges_e": {"Ca": 1.32, "Sc": 1.58, "Pd": -1.52}, "charges_of_unlike_sites_e": {"Pd1": -1.46, "Pd2": -1.58}, "mean_basin_volumes_Å3": {"Ca": 12.8, "Sc": 11.2, "Pd": 26.0}}, "ground_state": {"method": "r²SCAN", "program": "our DFT code", "energy_above_hull_meV_per_atom": 33, "magnetic_order": "none"}, "notes_on_the_results": {"notes": ["The remaining notes are on the crystal's structure and ground state.", "The crystal lies 33 meV per atom above another structure of this formula, one built by analogy with a form of LiSc₃Pd₄, in space group P4/mmm."]}, "run_times": {"this_property": ["Our DFT code, r²SCAN single point with Bader charges (8 atoms, 784 k-points): 19 s on 4 vCPUs (AMD EPYC)."]}}